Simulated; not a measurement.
{"formula": "Pt5InTe", "space_group": "P4/mmm", "property": "optical response and colour of a metal", "method": {"name": "r²SCAN", "program": "dft", "known_error": "In our tests on 21 metals, its reflectance near 633 nm missed the measured one by 4 percentage points in the median, but by 19 to 28 in copper, TiN and AuAl₂, and in an earlier test by 38 in VN."}, "notes": ["The spectrum is that of independent particles, without local fields or spin–orbit coupling. The free electrons' damping isn't calculated, but taken as 0.1 eV. The transitions between bands are smeared by 0.1 eV, and their lifetimes, which would smooth peaks and dips, are left out.", "A reflectance is a flat surface's at normal incidence, and the colour is that of its mirror reflection in daylight. They and ε are means over polarisations. The film is free-standing and has that mean ε, and the sunlight is AM1.5G. The sphere is far smaller than the wavelength, and a value for a range is a mean over photon energy.", "The lowest plasmon is taken as the first energy at which ε₁ rises through zero with an ε₂ under 2, or under 5 if that zero is sharp. The strongest peak of energy loss can lie far higher. Over 8 eV ε₁ often grazes zero, so the plasmon can be many eV wide, and another zero could have counted. Its energy hasn't been tested against measurement."], "values": {"unscreened_plasma_energy_of_free_electrons_eV": 5.1, "least_unscreened_plasma_energy_over_polarisations_eV": 4.72, "polarisation_of_plasmon_and_onset": "along c", "lowest_plasmon_eV": 22.82, "interband_onset_eV": null, "reflectance_percent": {"450 nm": 55, "550 nm": 67, "633 nm": 66, "650 nm": 66}, "permittivity_at_633_nm": {"ε1": -9.2, "ε2": 31}, "interband_ε2": {"0.5 eV": 36, "0.75 eV": 37, "1 eV": 34, "1.25 eV": 41, "1.5 eV": 39, "2 eV": 30, "3 eV": 13, "5 eV": 6.6}, "plasmonic_quality_−ε1/ε2_at_633_nm": 0.3, "colour_CIELAB": {"L*": 85, "a*": -2, "b*": 8, "C*": 8}, "sunlight_absorbed_by_an_opaque_piece_percent": 36, "daylight_through_a_10_nm_film_percent": 18, "width_of_hyperbolic_range_eV": 0.0, "absorption_of_a_small_sphere_in_water_um2_per_um3": {"400 to 700 nm": 14, "700 to 1350 nm": 3.6}, "mean_interband_ε2_from_800_to_2500_nm": 37}, "structure": {"cell": {"a": 3.998, "c": 7.766}, "sites": [["Pt", "1a", 0, 0, 0], ["Pt", "4i", 0, 0.5, 0.2619], ["In", "1c", 0.5, 0.5, 0], ["Te", "1b", 0, 0, 0.5]], "relaxed_in": "r²SCAN", "starting_structure": "a calculated one from the Alexandria database"}, "ground_state": {"method": "r²SCAN", "program": "dft", "energy_above_hull_meV_per_atom": 73, "magnetic_order": "none"}, "notes_on_the_results": {"notes": ["The free electrons' plasma energy is 5.10 eV (4.7 across c and 5.8 along c). The plasmon is given for light polarised along c, where the crystal conducts best. That polarisation's ε₁ first rises through zero at 4.93 eV, but with an ε₂ of 6.4 that is too damped to count as a plasmon. The lowest zero that is sharp, or has little loss, is the plasmon at 22.82 eV.", "Up to 8 eV, the mean ε₂ of the transitions between bands has a local peak of 42 at 1.4 eV. For light polarised along c, the ε₂ of the transitions between bands is already over 1 at 0.3 eV, the lowest energy that is looked at, so no onset is given. A clear window, in which it stays under 1 just above the plasmon, is looked for only where the plasmon lies under 5 eV.", "At 633 nm, depending on the polarisation, it reflects 63% across c and 72% along c, a contrast of 9 points.", "The absorption of a small sphere of it in water has no strong, clear peak between 0.5 and 5 eV, but rises to 63 μm² per μm³ by 5 eV. The sphere's plasmon needs ε₁ near −3.5 and a small ε₂.", "From 0.87 eV to 1.57 eV, ε₁ is negative for one polarisation and positive for another, and that is the widest of several such stretches. But to count as hyperbolic it has to be larger in size than ε₂ in both, and no such range is 0.05 eV wide. Within that stretch it comes nearest at 1.06 eV, where ε is 9.7 + 32i across c and −12 + 43i along c."]}, "run_times": {"this_property": ["r²SCAN single point with independent-particle optics (7 atoms, 486 k-points, 123 bands, k·p interpolation between the k-points): 94 s on 4 vCPUs (AMD EPYC)."]}}